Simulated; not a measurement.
{"formula": "TiTaMn2", "space_group": "Fm-3m", "property": "plasma frequency and Fermi velocity", "method": {"name": "r²SCAN", "program": "The DFT code and BoltzTraP2 26.3.1", "known_error": "In our tests on 28 metals, its plasma frequencies missed the measured ones by 13% in the median and were mostly too high, most of all in the magnets Fe and FeSn, at 1.7 and 2.6 times the measured."}, "notes": ["BoltzTraP2 interpolated the bands from 328 irreducible k-points. The sums over the Fermi surface are at 300 K, without spin–orbit coupling. The plasma frequency is Drude's, unscreened. All electrons are taken to have one mean free path λ, which isn't calculated. Correlations that make electrons heavier are left out.", "These are the figures of the magnetic order that is given, and can change much with that order.", "The remaining notes are on the crystal's structure and ground state.", "r²SCAN can give a metal moments that are too large, or that the real one lacks, and can choose the wrong order."], "values": {"plasma_frequency_eV": 5.54, "rms_fermi_velocity_1e5_m_per_s": 5.79, "resistivity_times_mean_free_path_1e-16_ohm_m2": 10.1, "spin_polarisation_of_current_percent": -23}, "structure": {"cell": {"a": 6.019}, "sites": [["Ti", "4a", 0, 0, 0], ["Ta", "4b", 0.5, 0.5, 0.5], ["Mn", "8c", 0.25, 0.25, 0.25]], "relaxed_in": "r²SCAN", "starting_structure": "a calculated one from the Open Quantum Materials Database"}, "ground_state": {"method": "r²SCAN", "program": "dft", "energy_above_hull_meV_per_atom": 4, "magnetic_order": "ferrimagnetic"}, "notes_on_the_results": {"notes": ["The mean plasma frequency is 3.43 eV for the majority spin and 4.35 eV for the minority spin, which add in squares. In these sums the two spins have 0.11 and 0.37 states per eV and atom, with root-mean-square velocities of 7.43 and 5.19 × 10⁵ m/s. With one relaxation time, the current's spin polarisation is 23%, in favour of the minority spin."]}, "run_times": {"this_property": ["r²SCAN single point with band energies, 5 runs (4 atoms, 16×16×16 k-mesh, spin-polarised): from 15 s (bands at 145 k-points) to 22 s (bands at 320 k-points) on 4 vCPUs (AMD EPYC), summing to 95 s.", "BoltzTraP2, band interpolation and Boltzmann transport, 3 runs (4 atoms, 9 bands): from 18 s (56 irreducible k-points) to 27 s (328 irreducible k-points) on 4 vCPUs (AMD EPYC), summing to 67 s.", "Together these used 11 vCPU-minutes."]}}